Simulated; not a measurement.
{"formula": "Na4Zr2Ge3O12", "space_group": "R-3c", "property": "band gap", "method": {"name": "HSE06, without phonons or spin–orbit coupling, but for the values that name the coupling", "program": "dft", "known_error": "In our tests on crystals other than halides to which it gave 4 to 6 eV, HSE06 missed 14 measured band gaps by 0.4 eV on average, nearly always too narrow, and 28 edges of absorption by as much, either way."}, "values": {"band_gap_eV": 5.59, "gap_type": "direct", "valence_top_at": "Γ", "conduction_bottom_at": "Γ", "least_direct_gap_eV": 5.59, "band_gap_with_spin_orbit_eV": 5.59}, "structure": {"cell": {"a": 9.502, "c": 22.302}, "sites": [["Na", "6b", 0, 0, 0], ["Na", "18e", 0.3794, 0, 0.25], ["Zr", "12c", 0, 0, 0.1438], ["Ge", "18e", 0.7044, 0, 0.25], ["O", "36f", 0.0141, 0.1962, 0.6864], ["O", "36f", 0.0182, 0.1784, 0.4192]], "relaxed_in": "r²SCAN", "starting_structure": "a calculated one from the Materials Project"}, "ground_state": {"method": "r²SCAN", "program": "dft", "energy_above_hull_meV_per_atom": 14, "band_gap_eV": 4.52, "magnetic_order": "none"}, "notes_on_the_results": {"notes": ["Spin–orbit coupling doesn't change the gap in r²SCAN on this structure, and so is taken not to change HSE06's.", "The remaining notes are on the crystal's structure and ground state.", "The crystal's relaxation began in space group R-3 with 42 atoms in the primitive cell, and ended within 0.03 Å of the higher symmetry of space group R-3c."]}, "run_times": {"this_property": ["HSE06 single point (42 atoms, 2×2×2 k-mesh): 18 s on 16 vCPUs (AMD EPYC).", "r²SCAN+SOC single point with band energies (42 atoms, 16 k-points, with a search for the band edges over many further k-points): 25 s on 16 vCPUs (AMD EPYC).", "Together these used 11 vCPU-minutes.", "Of these, the runs added for a study of the band edges with spin–orbit coupling (methods run: r²SCAN+SOC) used 6.7 vCPU-minutes.", "A calculation may also rest on runs that weren't added for it."]}}